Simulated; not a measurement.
{"formula": "KTaS5", "space_group": "P2_1/c", "property": "electric field gradients and quadrupole couplings", "method": {"name": "r²SCAN", "program": "dft", "known_error": "In our tests on 74 crystals, 83 quadrupole couplings of various elements lay typically 10% from the measured ones, and within 25% four times in five, though small ones can be far off."}, "notes": ["The gradients are for atoms at rest. Vzz is the tensor's principal value of largest size. A coupling is the size of eQVzz/h, for the isotope's tabulated quadrupole moment Q (Stone, IAEA, INDC(NDS)-0833, 2021). A site's number counts its element's sites in the structure's order.", "Spin–orbit coupling is left out, which can move the gradients at and beside Ta. In our tests it moved some heavy elements' by next to nothing, and Bi's in Bi₂Se₃ by over half.", "The remaining notes are on the crystal's structure and ground state.", "The gap in r²SCAN is typically 20 to 30% too narrow, by our tests."], "caution": "Some of these results are doubtful; see the notes after them.", "structure": {"cell": {"a": 15.388, "b": 6.466, "c": 15.615, "beta": 120.47}, "sites": [["K", "4e", 0.1493, 0.1392, 0.0852], ["K", "4e", 0.3496, 0.6371, 0.9323], ["Ta", "4e", 0.0362, 0.0659, 0.7444], ["Ta", "4e", 0.4649, 0.5815, 0.7084], ["S", "4e", 0.0402, 0.6508, 0.3775], ["S", "4e", 0.0572, 0.5966, 0.1094], ["S", "4e", 0.1112, 0.7308, 0.7378], ["S", "4e", 0.1237, 0.1622, 0.3751], ["S", "4e", 0.2046, 0.2167, 0.8128], ["S", "4e", 0.297, 0.7385, 0.6056], ["S", "4e", 0.3754, 0.6464, 0.2496], ["S", "4e", 0.3885, 0.2471, 0.6263], ["S", "4e", 0.4453, 0.083, 0.0538], ["S", "4e", 0.4594, 0.1342, 0.3372]], "relaxed_in": "r²SCAN", "starting_structure": "a measured one from the Crystallography Open Database"}, "values": {"sites": {"K1": {"Vzz_1e21_V_per_m2": -1.12, "asymmetry": 0.86, "Vzz_axis": "at 30° to its shortest bond (to S)", "isotope": "39K", "quadrupole_coupling_size_MHz": 1.63, "highest_NQR_line_MHz": 0.912}, "K2": {"Vzz_1e21_V_per_m2": -1.0, "asymmetry": 0.56, "Vzz_axis": "at 40° to its shortest bond (to S)", "isotope": "39K", "quadrupole_coupling_size_MHz": 1.46, "highest_NQR_line_MHz": 0.769}, "Ta1": {"Vzz_1e21_V_per_m2": 16.1, "asymmetry": 0.79, "isotope": "181Ta", "quadrupole_coupling_size_MHz": 1232, "highest_NQR_line_MHz": 246}, "Ta2": {"Vzz_1e21_V_per_m2": 16.0, "asymmetry": 0.79, "isotope": "181Ta", "quadrupole_coupling_size_MHz": 1229, "highest_NQR_line_MHz": 246}, "S1": {"Vzz_1e21_V_per_m2": -5.42, "asymmetry": 0.29, "isotope": "33S", "quadrupole_coupling_size_MHz": 9.09, "highest_NQR_line_MHz": 4.61}, "S2": {"Vzz_1e21_V_per_m2": 23.3, "asymmetry": 0.58, "isotope": "33S", "quadrupole_coupling_size_MHz": 39.1, "highest_NQR_line_MHz": 20.6}, "S3": {"Vzz_1e21_V_per_m2": 19.8, "asymmetry": 0.18, "isotope": "33S", "quadrupole_coupling_size_MHz": 33.2, "highest_NQR_line_MHz": 16.7}, "S4": {"Vzz_1e21_V_per_m2": 21.1, "asymmetry": 0.34, "isotope": "33S", "quadrupole_coupling_size_MHz": 35.4, "highest_NQR_line_MHz": 18.0}, "S5": {"Vzz_1e21_V_per_m2": 23.4, "asymmetry": 0.59, "isotope": "33S", "quadrupole_coupling_size_MHz": 39.2, "highest_NQR_line_MHz": 20.7}, "S6": {"Vzz_1e21_V_per_m2": 22.7, "asymmetry": 0.61, "isotope": "33S", "quadrupole_coupling_size_MHz": 38.1, "highest_NQR_line_MHz": 20.2}, "S7": {"Vzz_1e21_V_per_m2": 21.0, "asymmetry": 0.33, "isotope": "33S", "quadrupole_coupling_size_MHz": 35.2, "highest_NQR_line_MHz": 17.9}, "S8": {"Vzz_1e21_V_per_m2": 19.4, "asymmetry": 0.17, "isotope": "33S", "quadrupole_coupling_size_MHz": 32.6, "highest_NQR_line_MHz": 16.4}, "S9": {"Vzz_1e21_V_per_m2": 23.2, "asymmetry": 0.59, "isotope": "33S", "quadrupole_coupling_size_MHz": 39.0, "highest_NQR_line_MHz": 20.6}, "S10": {"Vzz_1e21_V_per_m2": -5.34, "asymmetry": 0.32, "isotope": "33S", "quadrupole_coupling_size_MHz": 8.95, "highest_NQR_line_MHz": 4.55}}}, "ground_state": {"method": "r²SCAN", "program": "dft", "energy_above_hull_meV_per_atom": 0, "magnetic_order": "none"}, "notes_on_the_results": {"notes": ["Where the asymmetry is near 1, Vzz's sign and axis say little."]}, "run_times": {"this_property": ["r²SCAN single point with electric field gradients (56 atoms, 32 k-points): 34 s on 16 vCPUs (AMD EPYC)."]}}